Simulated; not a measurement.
{"formula": "Ca2Cu2Al3", "space_group": "C2/m", "property": "surface energy and work function", "of": {"face": "(2 0 -1)", "termination": "half a plane of Ca, with Al at 1.88 Å beneath it as cut"}, "method": {"name": "r²SCAN on a slab", "program": "dft", "known_error": "In our r²SCAN tests, work functions were 0.2 eV too low on average and up to 0.7 (37 faces of 16 crystals), and five elements' mean surface energies within 21% of measurement; compounds' are untested."}, "notes": ["The surface stress is rough: in our test on one face of a metal, it went from 0.8 to 1.9 N/m with the mesh and the thickness.", "The cut leaves half of one plane on each side, and a face that ends in a whole plane can have very different values.", "The cut breaks 30.2 Ca–Al (3.24 to 3.43 Å), 15.1 Ca–Cu (2.94 to 3.19 Å) and 3.8 Ca–Ca (3.48 Å) bonds per nm², for the two new faces together.", "The slab is bare and stoichiometric. A learned potential (PET-OMat) chose its cut and starting positions, from which r²SCAN relaxed it. A reconstruction may have been missed, and no other thickness was tried."], "values": {"surface_energy_J_per_m2": 0.98, "work_function_eV": 2.96, "tensile_surface_stress_averaged_over_directions_N_per_m": 0.7, "outer_atoms_move_out_from_slab_middle_A": {"Ca": -0.12}}, "structure": {"cell": {"a": 10.71, "b": 4.137, "c": 7.231, "beta": 121.03}, "sites": [["Ca", "4i", 0.3623, 0, 0.2297], ["Cu", "4i", 0.3735, 0, 0.7982], ["Al", "2a", 0, 0, 0], ["Al", "4i", 0.1491, 0, 0.4351]], "relaxed_in": "r²SCAN", "starting_structure": "a calculated one from the Alexandria database", "slab": {"atoms": 42, "thickness_A": 15.5, "surface_cell": {"a": 4.14, "b": 12.81, "gamma": 90.0}}}, "ground_state": {"method": "r²SCAN", "program": "dft", "energy_above_hull_meV_per_atom": 16, "magnetic_order": "none"}, "notes_on_the_results": {"notes": ["Another cut of this face gives 1.05 J/m², as the mean of its two sides.", "Another cut of this face gives 0.97 J/m²."]}, "run_times": {"this_property": ["The learned potential PET-OMat, first guess at the structure, which DFT may not use (7 atoms): 9 s on 4 vCPUs (Intel Xeon).", "The learned potential PET-OMat, screening and relaxations of candidate slabs, 3 runs (at most 112 atoms): from 48 s (1 face) to 3.2 min (14 faces) on 16 vCPUs (AMD EPYC), summing to 4.8 min.", "r²SCAN relaxation in a fixed cell, 6 runs (cell with vacuum): from 20 s (21 atoms, 81 k-points, 4 steps) to 2.7 min (42 atoms, 27 k-points, 5 steps) on 16 vCPUs, summing to 6.5 min.", "r²SCAN single point, 11 runs: from 23 s (7 atoms, 2,156 k-points) to 86 s (21 atoms, 196 k-points, cell with vacuum) on 16 vCPUs, summing to 9.2 min.", "Together these used 5.4 vCPU-hours.", "These runs were for 6 cuts of its faces together."]}}